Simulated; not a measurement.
{"formula": "Mg5Pt2Ga5", "space_group": "C2/m", "property": "plasma frequency and Fermi velocity", "method": {"name": "r²SCAN", "program": "The DFT code and BoltzTraP2 26.3.1", "known_error": "In our tests on 28 metals, its plasma frequencies missed the measured ones by 13% in the median and were mostly too high, most of all in the magnets Fe and FeSn, at 1.7 and 2.6 times the measured."}, "notes": ["BoltzTraP2 interpolated the bands from 1968 irreducible k-points. The sums over the Fermi surface are at 300 K, without spin–orbit coupling. The plasma frequency is Drude's, unscreened. All electrons are taken to have one mean free path λ, which isn't calculated. Correlations that make electrons heavier are left out."], "structure": {"cell": {"a": 14.131, "b": 4.324, "c": 9.496, "beta": 131.68}, "sites": [["Mg", "2a", 0, 0, 0], ["Mg", "4i", 0.1255, 0, 0.8344], ["Mg", "4i", 0.1717, 0, 0.5228], ["Pt", "4i", 0.3515, 0, 0.919], ["Ga", "2d", 0, 0.5, 0.5], ["Ga", "4i", 0.2656, 0, 0.2307], ["Ga", "4i", 0.4421, 0, 0.7371]], "relaxed_in": "r²SCAN", "starting_structure": "a calculated one from the Alexandria database"}, "values": {"plasma_frequency_eV": 5.31, "rms_fermi_velocity_1e5_m_per_s": 8.4, "resistivity_times_mean_free_path_1e-16_ohm_m2": 15.6, "lowest_plasma_frequency_eV": 4.56, "highest_plasma_frequency_eV": 5.93, "resistivity_times_mean_free_path_along_best_axis_1e-16_ohm_m2": 13.0, "resistivity_times_mean_free_path_along_worst_axis_1e-16_ohm_m2": 19.4}, "ground_state": {"method": "r²SCAN", "program": "dft", "energy_above_hull_meV_per_atom": 63, "magnetic_order": "none"}, "notes_on_the_results": {"notes": ["The plasma frequency is 5.93 eV along b, 5.36 at 6° from c and 4.56 at 6° from the normal to the bc plane, with a root mean square of 5.31. On their own k-mesh, these sums have 0.28 states per eV and atom at the Fermi level.", "The resistivity times λ is 13.0 × 10⁻¹⁶ Ω m² along b, 15.5 at 8° from c and 19.4 at 8° from the normal to the bc plane, with a harmonic mean of 15.6."]}, "run_times": {"this_property": ["r²SCAN single point with band energies, 8 runs (12 atoms, 225 k-points): from 12 s (bands at 104 k-points) to 32 s (bands at 984 k-points) on 16 vCPUs (AMD EPYC), summing to 2.8 min.", "BoltzTraP2, band interpolation and Boltzmann transport, 4 runs (12 atoms, 6 bands): from 7 s (104 irreducible k-points) to 22 s (1,968 irreducible k-points) on 4 vCPUs (AMD EPYC), summing to 47 s.", "Together these used 48 vCPU-minutes."]}}